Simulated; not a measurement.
{"formula": "Fe2CoRh8", "space_group": "C2/m", "property": "relaxed structure and formation energy", "method": {"name": "r²SCAN", "program": "dft", "known_error": "On magnetic metals in our tests, it missed measured formation enthalpies by 0.08 eV per atom and volumes by 2% on average. Its competing phases and elements may have used any of our builds. Put on one zero, their energies agreed within 0.13 meV per atom in nine of ten, but about one magnetic run in fifty ended in another state."}, "notes": ["A learned potential took the relaxation's first steps, and DFT finished it. No distortion of lower symmetry was looked for, except any that an order of spins or orbitals brings, so the crystal may be unstable against one.", "The hull is built from a list of measured and predicted phases of these elements, in the same method. Most of those were relaxed by a learned potential and then loosely by DFT, which in a few left the potential's cell as it was.", "In our tests the cohesive energies of 22 transition metals missed by 0.4 eV per atom on average, and a compound carries its elements' errors in proportion.", "The states at the Fermi level are averaged over about 0.1 eV.", "A label such as Rh1 counts that element's sites, in the structure's order.", "The formation energy is relative to ferromagnetic bcc Fe, ferromagnetic fcc Co (lower in r²SCAN than its usual form) and fcc Rh.", "Our list of phases has no other structure of this formula, so none was compared.", "r²SCAN puts the magnetic metals Cr, Fe and Co too low in energy beside many of their compounds, so one that has been made can seem unstable, most of all where that element is among its competing phases. In our tests, the formation energies of CoSb, Co₂P, Zr₂Co, HfCo₂, FeGe, FeSi and Cr₃Si lay about 0.1 to 0.2 eV per atom above measured ones, but those of Pt's alloys with Cr or Fe (CrPt₃, FePt, FePt₃ and Fe₃Pt) lay about as far below.", "r²SCAN can give a metal moments that are too large, or that the real one lacks, and can choose the wrong order."], "structure": {"cell": {"a": 13.498, "b": 3.797, "c": 5.95, "beta": 105.61}, "sites": [["Fe", "4i", 0.2733, 0, 0.3555], ["Co", "2a", 0, 0, 0], ["Rh", "4i", 0.0936, 0, 0.4565], ["Rh", "4i", 0.1805, 0, 0.9081], ["Rh", "4i", 0.3593, 0, 0.8087], ["Rh", "4i", 0.4559, 0, 0.2662]], "relaxed_in": "r²SCAN", "before_relaxation": {"source": "a calculated one from the Alexandria database", "space_group": "C2/m", "cell": {"a": 13.616, "b": 3.809, "c": 5.998, "beta": 105.59}, "sites": [["Fe", "4i", 0.2732, 0, 0.3603], ["Co", "2a", 0, 0, 0], ["Rh", "4i", 0.0945, 0, 0.4535], ["Rh", "4i", 0.1809, 0, 0.909], ["Rh", "4i", 0.3619, 0, 0.8133], ["Rh", "4i", 0.4552, 0, 0.2691]]}}, "values": {"formation_energy_eV_per_atom": -0.037, "energy_above_hull_meV_per_atom": 57, "cohesive_energy_eV_per_atom": 5.27, "band_gap_eV": 0.0, "states_at_fermi_level_per_eV_per_atom": 0.99, "unenhanced_sommerfeld_coefficient_mJ_per_K2_per_mol_of_atoms": 2.33, "density_g_per_cm3": 11.24, "volume_Å3_per_atom": 13.35, "magnetic_order": "antiferromagnetic", "kind_of_order_is_decided_in_this_method": true, "net_moment_μB_per_formula_unit": 0.0, "dimensions_of_bonding": 3, "is_polar": false, "nearest_neighbours_Å": {"Fe–Rh": 2.61, "Rh–Rh": 2.63, "Co–Rh": 2.64}, "neighbours": {"Fe": "10 Rh at 2.61 to 2.66 Å and 2 Fe at 2.75 Å [cuboctahedron]", "Co": "12 Rh (6 at 2.64, 2 at 2.67 and 4 at 2.71 Å) [cuboctahedron]", "Rh1": "8 Rh at 2.63 to 2.71 Å, 3 Fe at 2.65 Å and 1 Co at 2.67 Å [cuboctahedron]", "Rh2": "3 Fe (1 at 2.62 and 2 at 2.64 Å), 8 Rh at 2.63 to 2.69 Å and 1 Co at 2.64 Å [cuboctahedron]", "Rh3": "3 Fe (2 at 2.61 and 1 at 2.63 Å), 7 Rh at 2.64 to 2.69 Å and 2 Co at 2.71 Å [cuboctahedron]", "Rh4": "2 Co at 2.64 Å, 9 Rh at 2.65 to 2.72 Å and 1 Fe at 2.66 Å [cuboctahedron]"}, "shortest_distances_of_other_pairs_Å": {"Fe–Co": 3.73, "Co–Co": 3.8}, "lowest_mixture_of_other_formulas": [{"formula": "FeRh7", "space_group": "Fm-3m", "share_of_atoms": 0.623, "formation_energy_eV_per_atom": -0.065, "structure_is_from": "Alexandria"}, {"formula": "FeRh", "space_group": "Pm-3m", "share_of_atoms": 0.208, "formation_energy_eV_per_atom": -0.235, "structure_is_from": "the Materials Project"}, {"formula": "Co7Rh6", "space_group": "R-3m", "share_of_atoms": 0.169, "formation_energy_eV_per_atom": -0.029, "structure_is_from": "our own calculations"}], "energy_above_that_mixture_meV_per_atom": 57}, "run_times": {"relaxation_and_ground_state": ["The learned potential PET-OMat, first guess at the structure, which DFT may not use (11 atoms): 12 s on 4 vCPUs (AMD EPYC).", "r²SCAN single point, 2 runs (11 atoms): 20 s (225 k-points, light settings) and 27 s (72 k-points, spin-polarised) on 4 vCPUs (Intel Xeon).", "r²SCAN single point, 20 runs (spin-polarised): from 9 s (11 atoms, 240 k-points, light settings) to 1.7 min (22 atoms, 120 k-points, light settings) on 16 vCPUs (Intel Xeon), summing to 11 min.", "r²SCAN relaxation, 2 runs (spin-polarised): 31 s (11 atoms, 280 k-points, 6 steps) and 44 s (22 atoms, 144 k-points, 5 steps) on 16 vCPUs (Intel Xeon).", "r²SCAN single point with band energies (22 atoms, 400 k-points, bands at 232 k-points, spin-polarised): 2.0 min on 16 vCPUs (Intel Xeon).", "Together these used 4.0 vCPU-hours."]}}